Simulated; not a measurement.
{"formula": "Ca2SbSe", "space_group": "C2/m", "property": "relaxed structure and formation energy", "method": {"name": "r²SCAN+rVV10", "program": "dft"}, "notes": ["A learned potential took the relaxation's first steps, and DFT finished it. No distortion of lower symmetry was looked for, except any that an order of spins or orbitals brings, so the crystal may be unstable against one.", "The values with spin–orbit coupling rest on a further run, with no atom moved. All the others leave it out.", "The hull is built from a list of measured and predicted phases of these elements, in the same method. Most of those were relaxed by a learned potential and then loosely by DFT, which in a few left the potential's cell as it was.", "The states at the Fermi level are averaged over about 0.1 eV.", "The formation energy is relative to fcc Ca, rhombohedral Sb and trigonal Se.", "Our list of phases has no other structure of this formula, so none was compared."], "structure": {"cell": {"a": 6.948, "b": 4.24, "c": 8.122, "beta": 108.05}, "sites": [["Ca", "4i", 0.2431, 0, 0.7222], ["Sb", "2a", 0, 0, 0], ["Se", "2d", 0, 0.5, 0.5]], "relaxed_in": "r²SCAN+rVV10", "before_relaxation": {"source": "a calculated one from the Alexandria database", "space_group": "C2/m", "cell": {"a": 7.103, "b": 4.201, "c": 8.183, "beta": 107.47}, "sites": [["Ca", "4i", 0.2419, 0, 0.7218], ["Sb", "2a", 0, 0, 0], ["Se", "2d", 0, 0.5, 0.5]]}}, "values": {"formation_energy_eV_per_atom": -1.604, "energy_above_hull_meV_per_atom": 109, "cohesive_energy_eV_per_atom": 4.09, "band_gap_eV": 0.0, "states_at_fermi_level_per_eV_per_atom": 0.29, "unenhanced_sommerfeld_coefficient_mJ_per_K2_per_mol_of_atoms": 0.68, "density_g_per_cm3": 4.1, "volume_Å3_per_atom": 28.44, "magnetic_order": "none", "formation_energy_with_spin_orbit_eV_per_atom": -1.606, "band_gap_with_spin_orbit_eV": 0.0, "states_at_fermi_level_with_spin_orbit_per_eV_per_atom": 0.29, "dimensions_of_bonding": 3, "is_polar": false, "nearest_neighbours_Å": {"Ca–Se": 2.91, "Ca–Sb": 3.21}, "neighbours": {"Ca": "3 Se (1 at 2.91 and 2 at 2.95 Å) and 3 Sb at 3.21 Å", "Sb": "6 Ca at 3.21 Å [octahedron, angles 79 to 101°]", "Se": "6 Ca (2 at 2.91 and 4 at 2.95 Å) [SeCa₆ octahedron]"}, "lowest_mixture_of_other_formulas": [{"formula": "CaSb", "space_group": "P-62m", "share_of_atoms": 0.5, "formation_energy_eV_per_atom": -1.09, "structure_is_by_analogy": true}, {"formula": "CaSe", "space_group": "Fm-3m", "share_of_atoms": 0.5, "formation_energy_eV_per_atom": -2.337, "structure_is_from": "the Materials Project"}], "energy_above_that_mixture_meV_per_atom": 109}, "notes_on_the_results": {"notes": ["Through its 3 Se, Ca shares edges with 3 Ca, and corners with 9 Ca (Ca–Se–Ca 88 to 180°). That count leaves out Sb.", "No lower state came from starting with parallel or opposed spins."], "on_the_method": {"known_error": "On compounds with a large volume per atom in our tests, it missed measured formation enthalpies by 0.06 eV per atom and volumes by 1.7% on average. Its competing phases and elements may have used any of our builds. Put on one zero, their energies agreed within 0.13 meV per atom in nine of ten, but about one magnetic run in fifty ended in another state."}}, "run_times": {"relaxation_and_ground_state": ["The learned potential PET-MAD, first guess at the structure, which DFT may not use (4 atoms): 12 s on 4 vCPUs (AMD EPYC).", "r²SCAN+rVV10 single point, 7 runs (4 atoms): from 7 s (72 k-points, spin-polarised) to 10 s (288 k-points, spin-polarised, light settings) on 4 vCPUs (AMD EPYC), summing to 56 s.", "r²SCAN+rVV10 single point, 4 runs (8 atoms, spin-polarised, light settings): from 8 s (196 k-points) to 14 s (150 k-points) on 16 vCPUs, summing to 40 s.", "r²SCAN+rVV10 relaxation, 2 runs (4 atoms): 10 s (324 k-points, 8 steps) and 52 s (1,792 k-points, 6 steps) on 16 vCPUs.", "r²SCAN+rVV10 single point with band energies (4 atoms, 400 k-points, bands at 501 k-points): 6 s on 16 vCPUs (AMD EPYC).", "r²SCAN+rVV10 single point with density of states (4 atoms, 1,372 k-points): 10 s on 16 vCPUs (AMD EPYC).", "r²SCAN+rVV10+SOC single point with density of states (4 atoms, 1,372 k-points): 38 s on 16 vCPUs (AMD EPYC).", "Together these used 46 vCPU-minutes."]}}